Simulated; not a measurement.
{"material": "VP on AlGaN₂(0001)", "family": "contacts to nitride semiconductors", "design": {"semiconductor": "AlGaN2", "face": "(0001)", "contact": "VP"}, "name": "VP on AlGaN₂(0001)", "semiconductor": "AlGaN2", "semiconductor_face": "(0001)", "contact": "VP", "contact_structure": "relaxed from COD 1539250", "contact_space_group": "P6_3/mmc", "spin": "none, so any magnetic order is left out", "terminating_element": null, "segregated_element": null, "method": "Periodic cells of alternating semiconductor and contact, each with two interfaces and its own orientation of the contact, which takes the strain. The learned potential PET-MAD chose each cell's endings and arrangement. Our DFT code then relaxed all but the semiconductor's middle in r²SCAN (PAW, 480 eV). A barrier joins r²SCAN's Fermi level to the bulk's HSE06 band edges through the electrostatic potential in that middle, with spin–orbit coupling in the valence edge. It is the named face's, and the interface energy is the mean of that face's and the opposite one's. The interface energy is against the bulk semiconductor and the strained contact, whose strain energy is the learned potential's, at the chemical potentials given, which are in the middle of any range that is left free, and against the pure element for any added atoms. That with no reservoir has each cell at the potentials that favour it least, of those that the two crystals allow with the difference between the two mixed elements held as given. A relaxation has settled once its forces are under 0.12 eV/Å and the next step promises under 0.03 eV, or once they are under 0.35 eV/Å and two steps have gained under 0.03 eV.", "check_against_measurements": {"summary": "This method failed its comparison with measurements on such contacts. Against published electron barriers of 13 contacts on GaN and AlN, it was 1.16 eV off (root mean square), though studies of n-type and p-type layers differ by more than that among themselves. Within one study, the difference between two contacts was 1.00 eV off, which is worse than the 0.42 eV of predicting none. AlGaN₂, BN, most compounds and interface energies are unchecked. That comparison came before the search was made to favour stoichiometric faces, and a rerun of most of its cases was still worse than predicting none. The calculated gaps of GaN and AlN are 3.15 and 5.61 eV, against a measured 3.43 (Liu et al., MRS Proceedings) and 6.02 (Physical Review B 82, 075208, 2010). So these values are this method's, and aren't known to be a real contact's.", "properties": {}}, "notes": ["with one cell, the barrier is that of the arrangement found, and another search could give a different one", "across this face the ordered alloy is a stack of pure planes, and each face is tried with only three of its four endings, so which parent compound's layer the contact meets, and a surplus of up to a plane, needn't be a preference", "on this polar face the barrier is rough, as the potential's slope in the semiconductor's middle is followed in a straight line to the face", "every interface is clean and at 0 K; the search lets the outer 3 to 4 Å of each crystal mix, which for a reactive metal can take up most or all of the contact, as that may be only 11 Å thick", "the search is short and can miss the lowest arrangement, and the barriers have no image lowering or band bending", "the k-mesh is shifted to leave out the zone's centre, so states at a band's very edge aren't sampled; a negative barrier means that the Fermi level lies in the band, and its size is rough", "VASP supplied the band edges' small steps from the k-mesh to the true extrema, and the spin–orbit shift", "the two mixed elements' chemical potentials differ as the energies of formation of AlN and GaN do, or as nearly as the contact allows", "in choosing the cells, any more or less N than a stoichiometric face has was priced at whichever end of the semiconductor's range of chemical potentials favours it least", "AlGaN₂ is an ordered crystal, which stands for the alloy with equal parts", "the search could add or remove outer atoms, so the element that meets the contact needn't be the one that usually ends this face"], "electron_barrier_eV": 2.24, "hole_barrier_eV": 1.94, "hse06_band_gap_eV": 4.18, "interface_energy_J_per_m2": 1.59, "interface_energy_with_no_reservoir_J_per_m2": 1.59, "values_are": "means over the cells", "cells_without_a_result": 0, "barrier_standard_error_eV": 0.27, "barrier_standard_error_is": "from the 0.27 eV by which such a contact's cells usually scatter", "chemical_potentials_against_the_elements_eV": {"Al": -2.6, "Ga": -0.65, "N": -0.65, "V": -0.89, "P": -0.89}, "cells": [{"contact_face": "(0001)", "contact_strains_percent": [-0.1, -0.1], "area_angstrom2": 25.7, "formula": "Al12Ga15N27P18V18", "electron_barrier_eV": 2.24, "hole_barrier_eV": 1.94, "interface_energy_J_per_m2": 1.59, "rough_electron_barrier_at_the_opposite_face_eV": 1.37, "k_mesh": [6, 6, 1], "largest_force_eV_per_angstrom": 0.098, "relaxation_settled": true, "thickest_mixed_layer_angstrom": 0.0, "contact_atoms": 36, "contact_atoms_over_3.6_angstrom_from_the_semiconductors": 30, "structure_from_the_learned_potential": {"lattice_angstrom": [[0.0, 5.448, 0.0], [-4.718, -2.724, 0.0], [0.001, 0.01, 42.188]], "species": ["V", "V", "V", "P", "P", "P", "V", "V", "V", "N", "N", "N", "Ga", "Ga", "Ga", "N", "N", "N", "Al", "Al", "Al", "N", "N", "N", "Ga", "Ga", "Ga", "N", "N", "N", "Al", "Al", "Al", "N", "N", "N", "Ga", "Ga", "Ga", "N", "N", "N", "Al", "Al", "Al", "N", "N", "N", "Ga", "Ga", "Ga", "N", "N", "N", "Al", "Al", "Al", "N", "N", "N", "Ga", "Ga", "Ga", "P", "P", "P", "V", "V", "V", "P", "P", "P", "V", "V", "V", "P", "P", "P", "V", "V", "V", "P", "P", "P", "V", "V", "V", "P", "P", "P"], "cartesian_positions_angstrom": [[0.004, 5.438, -15.482], [-1.569, 2.714, -15.482], [-3.142, -0.01, -15.482], [-3.141, 3.621, -13.902], [0.004, 3.622, -13.902], [-1.569, 0.897, -13.902], [-1.567, 2.712, -12.441], [0.005, -0.01, -12.441], [-3.142, -0.012, -12.441], [-1.572, 2.721, -10.504], [0.001, 5.445, -10.504], [-3.145, -0.003, -10.504], [0.001, 1.812, -9.849], [-1.572, 4.536, -9.849], [-3.145, 1.813, -9.849], [-1.572, -0.909, -7.906], [-0.0, 1.815, -7.906], [-3.146, 1.815, -7.906], [-1.573, 2.723, -7.311], [-0.0, -0.001, -7.311], [-3.146, -0.001, -7.311], [-3.147, 0.0, -5.434], [-0.001, 0.0, -5.434], [-1.574, 2.724, -5.434], [-4.719, -0.907, -4.75], [-1.574, 4.541, -4.75], [-3.146, 1.817, -4.75], [-4.718, -0.908, -2.798], [-1.573, 4.54, -2.798], [-3.145, 1.816, -2.798], [-3.145, 0.0, -2.226], [0.0, 0.0, -2.226], [-1.573, 2.724, -2.226], [-3.145, 0.0, -0.334], [0.0, 0.0, -0.334], [-1.573, 2.724, -0.334], [-4.718, -0.908, 0.334], [-1.573, 4.54, 0.334], [-3.145, 1.816, 0.334], [-4.718, -0.908, 2.3], [-1.573, 4.54, 2.3], [-3.145, 1.816, 2.3], [-3.145, 0.0, 2.872], [0.0, 0.0, 2.872], [-1.573, 2.724, 2.872], [-3.146, 0.001, 4.771], [-0.001, 0.001, 4.771], [-1.574, 2.725, 4.771], [-4.719, -0.907, 5.424], [-1.573, 4.541, 5.424], [-3.146, 1.817, 5.424], [-3.145, 1.817, 7.4], [-1.572, -0.907, 7.4], [-4.718, -0.907, 7.4], [-1.573, 2.725, 7.951], [-4.718, -2.722, 7.951], [-3.145, 0.001, 7.951], [-1.573, 2.726, 9.863], [-4.719, -2.722, 9.863], [-3.146, 0.002, 9.863], [-3.146, 1.819, 10.519], [-1.574, -0.905, 10.519], [-4.719, -0.905, 10.519], [-3.138, 1.814, 12.889], [-1.566, 4.538, 12.889], [-4.711, -0.91, 12.889], [-1.566, 2.724, 14.399], [-4.712, 2.724, 14.399], [-3.139, 0.0, 14.399], [-3.139, 3.632, 15.952], [-4.712, 0.908, 15.952], [-1.567, 0.908, 15.952], [-3.14, 0.0, 17.48], [-4.713, 2.724, 17.48], [-1.568, 2.724, 17.48], [-1.568, 4.54, 19.024], [-3.14, 1.816, 19.024], [-4.713, -0.908, 19.024], [-3.141, 0.0, 20.559], [-4.713, 2.724, 20.559], [-1.568, 2.724, 20.559], [-3.14, 3.632, 22.103], [-4.713, 0.908, 22.103], [-1.568, 0.908, 22.103], [-3.141, 0.0, 23.643], [-4.714, 2.724, 23.643], [-1.568, 2.724, 23.643], [-1.568, 4.541, 25.183], [-3.141, 1.817, 25.183], [-4.713, -0.907, 25.183]]}, "structure_relaxed_in_r2scan": {"lattice_angstrom": [[0.0, 5.448, 0.0], [-4.718, -2.724, 0.0], [0.005, 0.003, 42.259]], "species": ["V", "V", "V", "P", "P", "P", "V", "V", "V", "N", "N", "N", "Ga", "Ga", "Ga", "N", "N", "N", "Al", "Al", "Al", "N", "N", "N", "Ga", "Ga", "Ga", "N", "N", "N", "Al", "Al", "Al", "N", "N", "N", "Ga", "Ga", "Ga", "N", "N", "N", "Al", "Al", "Al", "N", "N", "N", "Ga", "Ga", "Ga", "N", "N", "N", "Al", "Al", "Al", "N", "N", "N", "Ga", "Ga", "Ga", "P", "P", "P", "V", "V", "V", "P", "P", "P", "V", "V", "V", "P", "P", "P", "V", "V", "V", "P", "P", "P", "V", "V", "V", "P", "P", "P"], "cartesian_positions_angstrom": [[-0.001, 5.446, -15.476], [-1.574, 2.722, -15.476], [-3.146, -0.002, -15.476], [-3.146, 3.63, -13.888], [-0.0, 3.63, -13.888], [-1.573, 0.906, -13.888], [-1.572, 2.722, -12.447], [0.0, -0.002, -12.447], [-3.145, -0.002, -12.447], [-1.572, 2.722, -10.487], [0.0, 5.446, -10.487], [-3.145, -0.002, -10.487], [0.0, 1.814, -9.858], [-1.572, 4.539, -9.858], [-3.145, 1.814, -9.858], [-1.572, -0.909, -7.889], [0.0, 1.815, -7.889], [-3.145, 1.815, -7.889], [-1.572, 2.723, -7.316], [0.001, -0.001, -7.316], [-3.145, -0.001, -7.316], [-3.145, -0.001, -5.423], [0.0, -0.001, -5.423], [-1.572, 2.723, -5.423], [-4.718, -0.909, -4.758], [-1.572, 4.539, -4.758], [-3.145, 1.815, -4.758], [-4.718, -0.908, -2.798], [-1.573, 4.54, -2.798], [-3.145, 1.816, -2.798], [-3.145, 0.0, -2.226], [0.0, 0.0, -2.226], [-1.573, 2.724, -2.226], [-3.145, 0.0, -0.334], [0.0, 0.0, -0.334], [-1.573, 2.724, -0.334], [-4.718, -0.908, 0.334], [-1.573, 4.54, 0.334], [-3.145, 1.816, 0.334], [-4.718, -0.908, 2.3], [-1.573, 4.54, 2.3], [-3.145, 1.816, 2.3], [-3.145, 0.0, 2.872], [0.0, 0.0, 2.872], [-1.573, 2.724, 2.872], [-3.145, 0.0, 4.759], [0.001, 0.0, 4.759], [-1.572, 2.724, 4.759], [-4.717, -0.908, 5.428], [-1.572, 4.54, 5.428], [-3.145, 1.816, 5.428], [-3.144, 1.816, 7.382], [-1.571, -0.907, 7.382], [-4.717, -0.908, 7.382], [-1.571, 2.725, 7.965], [-4.716, -2.724, 7.965], [-3.144, 0.0, 7.965], [-1.57, 2.725, 9.852], [-4.716, -2.723, 9.852], [-3.143, 0.001, 9.852], [-3.143, 1.817, 10.536], [-1.57, -0.907, 10.536], [-4.716, -0.907, 10.536], [-3.141, 1.817, 12.893], [-1.569, 4.541, 12.893], [-4.714, -0.907, 12.893], [-1.568, 2.725, 14.393], [-4.714, 2.725, 14.393], [-3.141, 0.001, 14.393], [-3.141, 3.633, 15.98], [-4.713, 0.909, 15.98], [-1.568, 0.909, 15.98], [-3.142, 0.002, 17.506], [-4.714, 2.726, 17.506], [-1.569, 2.726, 17.506], [-1.568, 4.541, 19.068], [-3.141, 1.817, 19.068], [-4.714, -0.907, 19.068], [-3.14, 0.001, 20.605], [-4.713, 2.725, 20.605], [-1.567, 2.725, 20.605], [-3.141, 3.634, 22.162], [-4.714, 0.91, 22.162], [-1.568, 0.91, 22.162], [-3.139, 0.0, 23.704], [-4.712, 2.724, 23.704], [-1.566, 2.724, 23.704], [-1.568, 4.541, 25.257], [-3.14, 1.817, 25.257], [-4.713, -0.907, 25.257]]}}], "run_times": ["structure search with the learned potential PET-MAD, 2 runs (90 to 194 atoms): 287 to 950 s each on 16 vCPUs (AMD EPYC).", "r²SCAN relaxation in our DFT code (90 atoms): 204 s on 16 vCPUs (Intel Xeon).", "r²SCAN single point in our DFT code (90 atoms): 358 s on 16 vCPUs (AMD EPYC)."]}